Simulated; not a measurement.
{"title": "Selective deposition: MoCl₅ [molybdenum pentachloride] on a layer of the inhibitor SiMe₃(NMe₂) [(dimethylamino)trimethylsilane] on bare Ru(10-10)", "layer": {"each_molecule_binds_by": "SiMe₃(NMe₂) → SiC₅H₁₄N* + ½ H₂", "molecules_in_the_full_cell": 2, "molecules_per_nm2": 2.2, "note": "The layer is taken as given here, whether or not it would form and last at a process's temperature."}, "notation": "A star marks what is bound to the surface, and an inhibitor's group is written as its formula in square brackets.", "series": [{"series": "Selective deposition: MoCl₅ [molybdenum pentachloride] on a layer of SiMe₃(NMe₂) [(dimethylamino)trimethylsilane] on each surface", "what_changes": "the surface"}, {"series": "Selective deposition: each precursor on a layer of SiMe₃(NMe₂) [(dimethylamino)trimethylsilane] on bare Ru(10-10)", "what_changes": "the precursor"}, {"series": "Selective deposition: MoCl₅ [molybdenum pentachloride] on a layer of each inhibitor on bare Ru(10-10)", "what_changes": "the inhibitor"}], "method": {"slab": "The slab was cut from the bulk crystal, with 8 atomic layers. The lowest 4 are held at the bulk's places. Learned potentials proposed the layer's packing. For this record DFT relaxed all but the 32 held atoms of the slab's 106 (Ru₆₄Si₂C₁₀H₂₈N₂), in a periodic cell of 10.79 by 10.07 Å at 122° (0.92 nm²) that is 27.5 Å high. Those atoms and that height are the full layer's.", "dft": "Plane-wave PAW DFT, with a cutoff of 510 eV (around which the plane waves fade out), a 3×3 mesh of k-points centred on Γ, Gaussian smearing of 0.2 eV and a dipole correction. Each gas is one molecule in a box, at the same cutoff. Structures were converged on r²SCAN+rVV10's own forces, to 0.05 eV/Å, or at worst 0.1, unless a doubt says otherwise, by our optimiser, in which a learned potential only chooses the next point. Each energy is then a single point with a search for lower electronic states, magnetic ones included. That search keeps the slab's magnetic order. The values in optB88-vdW and rev-vdW-DF2 are such single points on r²SCAN+rVV10's structures, and not those methods' own minima or saddles.", "search": "The structures were proposed by the potential PET-MAD (PET-MAD-S 1.6, learned from r²SCAN without spin), with D3(BJ) added. For binding, the whole precursor was dropped on the layer from up to 32 starts, and the lowest were briefly annealed with the layer. A reaction's own start counts as bound too, unless the potential's way in to it has a hump that would hinder it. A lower start behind such a hump is noted, or listed as a reaction if it binds by over 1.8 eV. Each search's energies count from the lowest, in DFT, of a few forms of the layer alone, among them any lower one that it had itself made. These reactions were searched, unless a note says otherwise: the sort that is fastest on the clean face and up to two others, at the roomiest places that the layer leaves, and the likeliest of a few sorts of attack on the inhibitor. For each, the precursor was lowered into the layer from up to 32 starts, held with its bonds half made, and annealed. The lowest structures were climbed to saddles, or scanned along those bonds. Where the top was low, the precursor was also drawn back out by stages, to look for a higher point on its way in. DFT then converged the best path's top and its products, but didn't follow the path between them. A saddle has a negative curvature in DFT along the reacting bonds, and may have soft unstable motions besides. Where none was reached, the top is a structure that springs held, without the springs' energy, which can lie above or below the true saddle. Where the way in has a top too, the values are for the one whose free energy at 500 K is estimated to be higher, and each rate takes whichever is higher by its own method and temperature. A second learned potential also annealed some of the best structures, and its structure is used where DFT found that clearly lower. A lower pose or path, or another reaction altogether, may exist.", "states": "All of these are r²SCAN+rVV10's, unless a key names another method. An atom's number is its place in the cell, and a bonded neighbour is any atom within about 1.3 times the sum of the covalent radii, which at a saddle can be a mere contact. Energies count from the surface before the step, with any arriving gas far away. Atoms' moments are Hirshfeld's. The dipole is the whole cell's, and is positive where its positive end is on top. The room above a site is the mean distance to the inhibitors' nearest heavy atom from points 1.5, 3 and 4.5 Å above it, each counted up to 6 Å. Positions are those of the precursor and the atoms that hold it, with the vacuum along +z.", "rates": "Rates are by transition-state theory, from each named method's energies on r²SCAN+rVV10's structures, with a value for each temperature. The spread is the range of the methods' logarithms. rev-vdW-DF2 and optB88-vdW are close kin, so their agreement shows little. Gases are ideal, with their translation, rigid rotation, symmetry number and spin. Vibrations from the clean face are r²SCAN+rVV10's harmonic ones for the same sort of state without the inhibitor, so they leave out any entropy that crowding takes. Estimated vibrations come from a rule of ours, which turns a gas's rigid motions into soft vibrations and is fitted to calculated ones, so their prefactors are only typical ones. On 919 calculated states, most of them outside that fit, it misses the free energy's thermal part by 12% on average (about 13-fold in a rate at 280 °C), and by far more with bulky ligands, so it's shifted to match a like calculated state where there is one. Every site is taken to cover 0.2 nm², to match the calculated one, to ignore its neighbours and to trap each molecule that strikes it while it's empty. Desorption follows from that by detailed balance. “At once” marks a constant over kT/h, about 10¹³ s⁻¹, where this theory fails and no spread is given. A reaction's rate is how fast an unreacted site is converted for good, if that were its only reaction. A product can fall back until its by-product leaves, or until a further step uses it up, which is assumed to take a second. Only the time that a site spends unreacted is counted, so a rate can exceed that step's. The rate includes the wait for a molecule, so it can't exceed the collisions, and methods that all reach that limit may still differ on the barrier. Tunnelling, other conformers and a weakly bound molecule's free gliding are left out, so the spread isn't the whole error. These are single steps on an ideal face, and not rates of growth."}, "known_errors": ["This method's transition states missed our check against measurements: r²SCAN+rVV10 put 18 of 19, mostly of small molecules on silicon and metals, lower against the gas than experiments do, and was off by 0.38 eV on average (76% of their mean size, or 3.7 decades in a rate at 250 °C), and rev-vdW-DF2 by 0.30 eV (59%). A second check judged r²SCAN+rVV10's mean errors by pass marks that we fixed beforehand. Its measurements are mostly of small molecules, and its desorptions mostly of weakly bound ones, near 200 K. The 55 free-energy barriers to desorption from metals were 22% off, mostly too high, which passes, but is no better than guessing one value for all (rev-vdW-DF2 was 30% off, mostly too low, and misses). Without Au and Ag r²SCAN+rVV10's error is 32%, which would miss. The 31 on bare oxides and graphite were 18% off, which passes (rev-vdW-DF2 was 29% off, and misses). The 20 prefactors of desorption were 1.5 decades off, mostly too high, which only just passes, but is no better than guessing one value for all. The 16 free-energy barriers to a first reaction on metals were 26% off, mostly too low, which misses (rev-vdW-DF2 was 26% off, mostly too low, and misses). The 14 free-energy barriers to a layer's decomposition on metals were 51% off, mostly too high, which misses, and is no better than guessing one value for all (rev-vdW-DF2 was 50% off, and misses). The worst was four times too high, in a perfect layer that left its fragments no free site, and 3 more layers gave no value. The 10 chances that a precursor reacts at a collision were 4.2 decades off, too high in 8, which misses, and is no better than guessing one value for all (rev-vdW-DF2 was 4.0 decades off, too high in 8, and misses). About half of those references are our estimates from the dose that saturates a face, whereas the calculation is for its best site. The 12 chances that H₂ or CH₄ reacts at a collision with a metal were 1.6 decades off, too high in 12, which passes (rev-vdW-DF2 was 1.0 decades off, too high in 10, and passes). The 43 full layers' densities were 27% off, which misses. On metals the outcome was right for 42 of 43 molecules that react on heating, and 18 of 27 that leave whole, which misses. Another 5 of its slowest cases hadn't ended. No rate was checked for a precursor of Mo, Ru or Hf, on a native oxide, or for any precursor on a layer.", "The layer is one packing in a small periodic cell, on an ideal slab, and a missing molecule repeats in every cell. A real layer has a range of gaps, and boundaries and dirt, and can spread aside to make room. A co-reactant can also change it, as by hydrolysing a silane's remaining ligands. So these numbers don't say whether a real film grows. No barrier in a layer has been checked against a measurement.", "Forty cases on layers were searched again, from another seed and with twice the effort. In r²SCAN+rVV10, 76 bound states moved by 0.06 eV on average (5% of the binding), and three were lower by 0.2 to 0.9 eV. 126 reactions' tops moved by 0.15 eV (13% of their mean distance from the gas's level): 12 were lower by 0.2 to 1.3 eV, and 14 higher by 0.2 to 1.0. So the fastest rate at 250 °C moved over a hundredfold on 17 of 75 faces. Both searches share their potentials and their rules for sites, and can miss the same path.", "Outside the rates, energies are electronic ones, extrapolated to no smearing, with no zero-point, thermal or entropy terms and no spin–orbit coupling. They hold for this slab and coverage, and the slab's size wasn't varied for this case.", "These are calculated steps on ideal slabs, and no forecast of whether or where a film grows, even where the methods agree. A rule that we built on such steps called 22 of 50 published cases of selective deposition rightly (44%), where always saying “no selectivity” gets 25."], "doubts": ["Some of these results are doubtful; see the notes after them."], "on_the_full_layer": {"the_layer_alone": {"room_above_the_roomiest_site_Å": 3.8, "moments_muB": {"cell": -0.44}, "work_function_eV": 3.41, "cell's_moment_by_method_muB": {"r²SCAN+rVV10": 0.4, "rev-vdW-DF2": 0.0, "optB88-vdW": 0.0}, "dipole_e_Å": 0.75}, "binding": {"value": {"quantity": "adsorption energy of the whole precursor, which is negative where it binds", "eV": {"r²SCAN+rVV10": -5.54, "optB88-vdW": -5.04, "rev-vdW-DF2": -5.16}, "agreement": "The slab's 3 methods with dispersion agree on the sign, and span 0.50 eV, or 9% of r²SCAN+rVV10's value."}, "held_by": "bonding of its Mo to the face's Ru and bonding of its Cl to the face's Ru", "shortest_distances_Å": {"its Mo to the face's Ru": 2.64}, "height_of_its_Mo_above_the_undisturbed_layer's_highest_heavy_atom_Å": -3.9, "bader_charge_of_the_bound_molecule_e": -1.29, "notes": ["In optB88-vdW the atoms' moments differ much from r²SCAN+rVV10's in the bound precursor and the layer alone.", "In rev-vdW-DF2 the atoms' moments differ much from r²SCAN+rVV10's in the bound precursor and the layer alone."]}, "reactions": [{"sort": "scission of its Mo–Cl bond", "equation": "MoCl₅ → MoCl₄* + Cl*", "outcome": "DFT converged a saddle, which in the learned potential leads from the whole precursor to the products. On the way in between the inhibitors, the potential found no hump that lay above both its own top of the reaction and a level 1.1 eV under the gas.", "values": [{"quantity": "energy of the saddle, from the layer and the gas apart", "eV": {"r²SCAN+rVV10": -5.17, "optB88-vdW": -4.65, "rev-vdW-DF2": -4.76}, "agreement": "The slab's 3 methods with dispersion agree on the sign, and span 0.52 eV, or 10% of r²SCAN+rVV10's value."}, {"quantity": "barrier, from the bound precursor to the saddle", "eV": {"r²SCAN+rVV10": 0.37, "optB88-vdW": 0.38, "rev-vdW-DF2": 0.4}, "agreement": "The slab's 3 methods with dispersion span 0.03 eV, or 8% of r²SCAN+rVV10's value."}, {"quantity": "that top less the same reaction's on the clean face, each from its own reactants apart, in its own cell and at its own best site, which needn't be the same one", "eV": {"r²SCAN+rVV10": 1.96, "optB88-vdW": 1.93, "rev-vdW-DF2": 1.98}, "agreement": "The slab's 3 methods with dispersion agree on the sign, and span 0.05 eV, or 3% of r²SCAN+rVV10's value."}, {"quantity": "reaction energy with all the products on the surface, from the layer and the gas apart", "eV": {"r²SCAN+rVV10": -5.2, "optB88-vdW": -4.66, "rev-vdW-DF2": -4.79}, "agreement": "The slab's 3 methods with dispersion agree on the sign, and span 0.54 eV, or 10% of r²SCAN+rVV10's value."}], "notes": ["In optB88-vdW the atoms' moments differ much from r²SCAN+rVV10's in the reaction's top, the products on the surface and the layer alone.", "In rev-vdW-DF2 the atoms' moments differ much from r²SCAN+rVV10's in the reaction's top, the products on the surface and the layer alone."], "states": [{"state": "the reaction's top", "energy_eV": -5.17, "lengths_Å": {"Mo107–Cl109": 3.31, "Mo107–Ru53": 2.65, "Cl109–Ru61": 2.45}, "height_of_its_Mo_above_the_undisturbed_layer's_highest_heavy_atom_Å": -3.9, "bonded_neighbours_Å": {"Ru53": "10 Ru at 2.59 to 2.70, Mo107 2.65", "Ru61": "Cl109 2.45, Mo107 2.57, 8 Ru at 2.60 to 2.73", "Mo107": "Cl112 2.38, Cl108 2.40, Cl110 2.47, Cl111 2.55, Ru61 2.57, Ru53 2.65, Ru55 2.71, Ru60 2.71", "Cl109": "Ru63 2.38, Ru61 2.45, Ru50 2.78"}, "bader_charges_e": {"Ru53": -0.01, "Ru61": 0.03, "Mo107": 1.31, "Cl109": -0.52}, "moments_muB": {"cell": -0.01, "Ru53": 0.03, "Ru61": -0.04, "Mo107": -0.04, "Cl109": 0.01}, "work_function_eV": 4.39, "dipole_e_Å": 0.26}, {"state": "the products on the surface", "energy_eV": -5.2, "lengths_Å": {"Mo107–Cl109": 3.61, "Mo107–Ru53": 2.65, "Cl109–Ru61": 2.49}, "height_of_its_Mo_above_the_undisturbed_layer's_highest_heavy_atom_Å": -3.9, "bonded_neighbours_Å": {"Ru53": "10 Ru at 2.59 to 2.70, Mo107 2.65", "Ru61": "Cl109 2.49, Mo107 2.55, 8 Ru at 2.59 to 2.73", "Mo107": "Cl112 2.38, Cl108 2.40, Cl110 2.49, Cl111 2.55, Ru61 2.55, Ru53 2.65, Ru55 2.69, Ru60 2.70", "Cl109": "Ru63 2.41, Ru50 2.49, Ru61 2.49"}, "bader_charges_e": {"Ru53": -0.02, "Ru61": 0.01, "Mo107": 1.3, "Cl109": -0.51}, "moments_muB": {"cell": -0.21, "Ru53": 0.03, "Ru61": -0.03, "Mo107": -0.05, "Cl109": 0.0}, "work_function_eV": 4.35, "dipole_e_Å": 0.28}], "positions_Å": {"the reaction's top": "Ru50 1.34 9.61 13.01; Ru53 -1.36 5.33 12.97; Ru58 -2.65 3.16 13.68; Ru59 -2.73 7.40 13.74; Ru60 -0.02 3.23 13.68; Ru61 0.00 7.43 13.71; Ru62 2.72 3.18 13.80; Ru63 2.71 7.40 13.69; Mo107 -0.10 5.40 15.30; Cl108 0.07 5.74 17.68; Cl109 1.44 8.33 15.48; Cl110 -1.26 3.26 15.71; Cl111 -2.31 6.54 15.88; Cl112 1.91 4.23 15.79"}}], "not_searched": ["No further reaction was searched, since in the learned potential the precursor reacts freely with the face itself."], "note_on_the_rates": "The bound precursor hardly leaves at these temperatures, so its metal is taken up however slowly it then reacts.", "rates": {"celsius": [250, 400, 550], "gas_pressure_Pa": 10, "log10_collisions_with_a_site_per_second": [4.1, 4.1, 4.0], "the_whole_molecule": {"vibrations": "estimated", "entropy_of_adsorption_J_per_mol_K_at_400_C_and_1_bar": -215, "desorption": {"log10_prefactor_per_second_at_400_C": 19.1, "arrhenius_activation_energy_eV_at_400_C": {"r²SCAN+rVV10": 5.46, "rev-vdW-DF2": 5.08, "optB88-vdW": 4.95}, "log10_rate_constant_per_second": {"r²SCAN+rVV10": [-33.5, -21.8, -14.3], "rev-vdW-DF2": [-29.9, -18.9, -12.0], "optB88-vdW": [-28.6, -18.0, -11.2], "spread": [4.9, 3.8, 3.1]}}, "log10_share_of_sites_taken_if_it_did_not_react": {"r²SCAN+rVV10": [0.0, 0.0, 0.0], "rev-vdW-DF2": [0.0, 0.0, 0.0], "optB88-vdW": [0.0, 0.0, 0.0], "spread": [0.0, 0.0, 0.0]}}, "reactions": [{"equation": "MoCl₅ → MoCl₄* + Cl*", "note": "By r²SCAN+rVV10 at 250 °C its product mostly falls back, so its rate rests on the assumed further step, and would be higher if that is quicker.", "vibrations": "from the clean face and estimated", "over_its_transition_state_from_the_bound_molecule": {"log10_prefactor_per_second_at_400_C": 13.2, "arrhenius_activation_energy_eV_at_400_C": {"r²SCAN+rVV10": 0.43, "rev-vdW-DF2": 0.46, "optB88-vdW": 0.44}, "log10_rate_constant_per_second": {"r²SCAN+rVV10": [9.1, 10.0, 10.6], "rev-vdW-DF2": [8.8, 9.8, 10.4], "optB88-vdW": [9.0, 9.9, 10.5], "spread": [0.3, 0.2, 0.2]}}, "log10_reverse_rate_constant_per_second": {"r²SCAN+rVV10": [12.6, 12.6, 12.7], "rev-vdW-DF2": [12.6, 12.7, 12.7], "optB88-vdW": [12.8, 12.8, 12.8], "spread": [0.2, 0.2, 0.1]}, "log10_rate_of_first_reaching_its_product_per_site_per_second": {"r²SCAN+rVV10": [4.1, 4.1, 4.0], "rev-vdW-DF2": [4.1, 4.1, 4.0], "optB88-vdW": [4.1, 4.1, 4.0], "spread": [0.0, 0.0, 0.0]}, "log10_rate_per_site_per_second": {"r²SCAN+rVV10": [-3.5, -2.7, -2.1], "rev-vdW-DF2": [-3.8, -2.9, -2.3], "optB88-vdW": [-3.9, -2.9, -2.3], "spread": [0.4, 0.2, 0.2]}}]}}, "on_the_layer_with_one_molecule_missing": {"the_layer_alone": {"room_above_the_roomiest_site_Å": 4.1, "moments_muB": {"cell": -0.07}, "work_function_eV": 3.72, "cell's_moment_by_method_muB": {"r²SCAN+rVV10": 0.1, "rev-vdW-DF2": 0.0, "optB88-vdW": 0.0}, "dipole_e_Å": 0.59}, "binding": {"doubts": ["Some of these results are doubtful; see the notes after them."], "value": {"quantity": "adsorption energy of the whole precursor, which is negative where it binds", "eV": {"r²SCAN+rVV10": -6.35, "optB88-vdW": -5.82, "rev-vdW-DF2": -6.0}, "agreement": "The slab's 3 methods with dispersion agree on the sign, and span 0.53 eV, or 8% of r²SCAN+rVV10's value."}, "held_by": "bonding of its Mo to the face's Ru and bonding of its Cl to the face's Ru", "shortest_distances_Å": {"its Mo to the face's Ru": 2.65}, "height_of_its_Mo_above_the_undisturbed_layer's_highest_heavy_atom_Å": -3.1, "bader_charge_of_the_bound_molecule_e": -1.23, "notes": ["In optB88-vdW the atoms' moments differ much from r²SCAN+rVV10's in the bound precursor and the layer alone.", "In rev-vdW-DF2 the atoms' moments differ much from r²SCAN+rVV10's in the bound precursor and the layer alone."], "notes_on_the_results": {"doubts": ["The search moved inhibitors by up to 4.1 Å across the face, and the energies include that. No barrier to those moves was calculated, so the layer may block more than this shows."]}}, "reactions": [{"sort": "scission of its Mo–Cl bond", "equation": "MoCl₅ → MoCl₄* + Cl*", "outcome": "DFT converged a saddle, which in the learned potential leads from the whole precursor to the products. On the way in between the inhibitors, the potential found no hump that lay above both its own top of the reaction and a level 1.1 eV under the gas.", "values": [{"quantity": "energy of the saddle, from the layer and the gas apart", "eV": {"r²SCAN+rVV10": -5.94, "optB88-vdW": -5.36, "rev-vdW-DF2": -5.53}, "agreement": "The slab's 3 methods with dispersion agree on the sign, and span 0.58 eV, or 10% of r²SCAN+rVV10's value."}, {"quantity": "barrier, from the bound precursor to the saddle", "eV": {"r²SCAN+rVV10": 0.42, "optB88-vdW": 0.46, "rev-vdW-DF2": 0.47}, "agreement": "The slab's 3 methods with dispersion span 0.05 eV, or 12% of r²SCAN+rVV10's value."}, {"quantity": "that top less the same reaction's on the clean face, each from its own reactants apart, in its own cell and at its own best site, which needn't be the same one", "eV": {"r²SCAN+rVV10": 1.2, "optB88-vdW": 1.22, "rev-vdW-DF2": 1.21}, "agreement": "The slab's 3 methods with dispersion agree on the sign, and span 0.02 eV, or 2% of r²SCAN+rVV10's value."}, {"quantity": "reaction energy with all the products on the surface, from the layer and the gas apart", "eV": {"r²SCAN+rVV10": -6.61, "optB88-vdW": -5.96, "rev-vdW-DF2": -6.13}, "agreement": "The slab's 3 methods with dispersion agree on the sign, and span 0.65 eV, or 10% of r²SCAN+rVV10's value."}], "notes": ["In optB88-vdW the atoms' moments differ much from r²SCAN+rVV10's in the reaction's top, the products on the surface and the layer alone.", "In rev-vdW-DF2 the atoms' moments differ much from r²SCAN+rVV10's in the reaction's top, the products on the surface and the layer alone."], "states": [{"state": "the reaction's top", "energy_eV": -5.94, "lengths_Å": {"Mo86–Cl88": 2.79, "Mo86–Ru60": 2.7, "Cl88–Ru62": 2.39}, "height_of_its_Mo_above_the_undisturbed_layer's_highest_heavy_atom_Å": -3.2, "bonded_neighbours_Å": {"Ru60": "Cl91 2.38, 8 Ru at 2.57 to 2.70, Mo86 2.70", "Ru62": "C66 2.15, Cl88 2.39, 8 Ru at 2.61 to 2.73", "Mo86": "Cl89 2.39, Cl87 2.49, Cl91 2.50, Cl90 2.50, Cl88 2.79, Ru61 2.63, Ru60 2.70, Ru55 2.70, Ru53 2.71", "Cl88": "Ru62 2.39, Ru49 2.64, Ru55 2.74, Mo86 2.79"}, "bader_charges_e": {"Ru60": 0.07, "Ru62": 0.24, "Mo86": 1.32, "Cl88": -0.5}, "moments_muB": {"cell": -0.24, "Ru60": -0.06, "Ru62": 0.08, "Mo86": 0.01, "Cl88": 0.01}, "work_function_eV": 4.75, "dipole_e_Å": 0.07}, {"state": "the products on the surface", "energy_eV": -6.61, "lengths_Å": {"Mo86–Cl88": 5.39, "Mo86–Ru60": 2.58, "Cl88–Ru62": 3.91}, "height_of_its_Mo_above_the_undisturbed_layer's_highest_heavy_atom_Å": -3.3, "bonded_neighbours_Å": {"Ru60": "Cl91 2.41, 8 Ru at 2.56 to 2.67, Mo86 2.58", "Ru62": "C66 2.10, 8 Ru at 2.57 to 2.75", "Mo86": "Cl89 2.39, Cl87 2.49, Cl91 2.54, Cl90 2.55, Ru60 2.58, Ru55 2.62, Ru61 2.66, Ru53 2.68", "Cl88": "Ru57 2.36, Ru51 2.49, Ru49 2.54, Ru64 2.80"}, "bader_charges_e": {"Ru60": 0.05, "Ru62": 0.15, "Mo86": 1.27, "Cl88": -0.48}, "moments_muB": {"cell": 0.26, "Ru60": -0.05, "Ru62": 0.13, "Mo86": -0.01, "Cl88": -0.01}, "work_function_eV": 4.69, "dipole_e_Å": 0.1}], "positions_Å": {"the reaction's top": "Ru49 4.05 5.29 13.01; Ru55 1.32 5.30 12.98; Ru58 -2.67 3.19 13.71; Ru59 -2.70 7.44 13.75; Ru60 -0.02 3.24 13.73; Ru61 0.00 7.45 13.68; Ru62 2.68 3.13 13.82; Ru63 2.71 7.53 13.73; Mo86 0.00 5.41 15.34; Cl87 1.20 7.55 15.76; Cl88 2.77 5.02 15.29; Cl89 0.32 5.16 17.69; Cl90 -2.13 6.57 15.91; Cl91 -1.27 3.30 15.76"}}], "not_searched": ["No further reaction was searched, since in the learned potential the precursor reacts freely with the face itself."], "note_on_the_rates": "The bound precursor hardly leaves at these temperatures, so its metal is taken up however slowly it then reacts.", "rates": {"celsius": [250, 400, 550], "gas_pressure_Pa": 10, "log10_collisions_with_a_site_per_second": [4.1, 4.1, 4.0], "the_whole_molecule": {"vibrations": "estimated", "entropy_of_adsorption_J_per_mol_K_at_400_C_and_1_bar": -215, "desorption": {"log10_prefactor_per_second_at_400_C": 19.1, "arrhenius_activation_energy_eV_at_400_C": {"r²SCAN+rVV10": 6.27, "rev-vdW-DF2": 5.92, "optB88-vdW": 5.74}, "log10_rate_constant_per_second": {"r²SCAN+rVV10": [-41.3, -27.8, -19.3], "rev-vdW-DF2": [-37.9, -25.2, -17.2], "optB88-vdW": [-36.2, -23.9, -16.1], "spread": [5.1, 3.9, 3.2]}}, "log10_share_of_sites_taken_if_it_did_not_react": {"r²SCAN+rVV10": [0.0, 0.0, 0.0], "rev-vdW-DF2": [0.0, 0.0, 0.0], "optB88-vdW": [0.0, 0.0, 0.0], "spread": [0.0, 0.0, 0.0]}}, "reactions": [{"equation": "MoCl₅ → MoCl₄* + Cl*", "note": "By r²SCAN+rVV10 at 250 °C its product mostly falls back, so its rate rests on the assumed further step, and would be higher if that is quicker, as when its parts move apart on the metal or one of them desorbs.", "vibrations": "from the clean face and estimated", "over_its_transition_state_from_the_bound_molecule": {"log10_prefactor_per_second_at_400_C": 13.2, "arrhenius_activation_energy_eV_at_400_C": {"r²SCAN+rVV10": 0.47, "rev-vdW-DF2": 0.53, "optB88-vdW": 0.52}, "log10_rate_constant_per_second": {"r²SCAN+rVV10": [8.7, 9.7, 10.3], "rev-vdW-DF2": [8.1, 9.2, 10.0], "optB88-vdW": [8.2, 9.3, 10.0], "spread": [0.6, 0.5, 0.3]}}, "log10_reverse_rate_constant_per_second": {"r²SCAN+rVV10": [6.4, 7.9, 8.8], "rev-vdW-DF2": [7.1, 8.4, 9.2], "optB88-vdW": [7.0, 8.3, 9.2], "spread": [0.7, 0.5, 0.4]}, "log10_rate_of_first_reaching_its_product_per_site_per_second": {"r²SCAN+rVV10": [4.1, 4.1, 4.0], "rev-vdW-DF2": [4.1, 4.1, 4.0], "optB88-vdW": [4.1, 4.1, 4.0], "spread": [0.0, 0.0, 0.0]}, "log10_rate_per_site_per_second": {"r²SCAN+rVV10": [2.2, 1.8, 1.5], "rev-vdW-DF2": [1.0, 0.9, 0.8], "optB88-vdW": [1.1, 1.0, 0.9], "spread": [1.2, 0.9, 0.7]}}]}}, "notes_on_the_results": {"doubts": ["In r²SCAN+rVV10 this slab is slightly lower with weak magnetic moments, which are probably an artefact of the functional."]}, "run_times": ["annealing of the layer with the learned potential PET-MAD and D3(BJ), 2 runs (85 to 106 atoms): 248 to 406 s each on 16 vCPUs (AMD EPYC).", "search for the precursor's poses on the layer with the learned potential PET-MAD and D3(BJ), 2 runs (91 to 112 atoms): 463 to 1,522 s each on 16 vCPUs (AMD EPYC).", "search for the precursor's reaction in the layer with the learned potential PET-MAD and D3(BJ), 2 runs (91 to 112 atoms): 1,174 to 3,175 s each on 16 vCPUs (AMD EPYC).", "r²SCAN+rVV10 relaxation of a molecule in the DFT code, with the learned potential PET-MAD choosing the steps (6 atoms): 102 s on 8 vCPUs (AMD EPYC).", "r²SCAN+rVV10 single point of a molecule in the DFT code, with a search for lower electronic states (6 atoms): 49 s on 8 vCPUs (AMD EPYC).", "r²SCAN+rVV10 relaxation, with the learned potential PET-MAD choosing the steps, 6 runs (85 to 112 atoms): 373 to 1,860 s each on 32 vCPUs (AMD EPYC, Intel Xeon).", "anneals by molecular dynamics, and relaxations with a learned potential, and not DFT, 4 runs (91 to 112 atoms): 69 to 202 s each on one shared H100.", "r²SCAN+rVV10 single point, with a search for lower electronic states, 4 runs (106 to 112 atoms): 526 to 938 s each on 32 vCPUs (AMD EPYC, Intel Xeon).", "r²SCAN+rVV10 search for a saddle in the DFT code, with the learned potential PET-MAD choosing the steps, 2 runs (112 atoms): 832 to 1,615 s each on 32 vCPUs (AMD EPYC, Intel Xeon).", "rev-vdW-DF2 single point, with a search for lower electronic states, 4 runs (106 to 112 atoms): 232 to 432 s each on 32 vCPUs (AMD EPYC, Intel Xeon).", "optB88-vdW single point, with a search for lower electronic states, 4 runs (106 to 112 atoms): 132 to 512 s each on 32 vCPUs (AMD EPYC, Intel Xeon).", "rev-vdW-DF2 single point of a molecule in the DFT code, with a search for lower electronic states (6 atoms): 35 s on 8 vCPUs (AMD EPYC).", "optB88-vdW single point of a molecule in the DFT code, with a search for lower electronic states (6 atoms): 52 s on 8 vCPUs (AMD EPYC).", "r²SCAN+rVV10 relaxation, with the learned potential PET-MAD choosing the steps, 4 runs (91 atoms): 1,595 to 3,725 s each on 16 vCPUs (AMD EPYC, Intel Xeon).", "r²SCAN+rVV10 single point, with a search for lower electronic states, 4 runs (85 to 91 atoms): 467 to 1,957 s each on 16 vCPUs (AMD EPYC, Intel Xeon).", "r²SCAN+rVV10 search for a saddle in the DFT code, with the learned potential PET-MAD choosing the steps (91 atoms): 2,788 s on 16 vCPUs (Intel Xeon).", "rev-vdW-DF2 single point, with a search for lower electronic states, 4 runs (85 to 91 atoms): 354 to 971 s each on 16 vCPUs (AMD EPYC, Intel Xeon).", "optB88-vdW single point, with a search for lower electronic states, 4 runs (85 to 91 atoms): 377 to 1,137 s each on 16 vCPUs (AMD EPYC, Intel Xeon)."]}